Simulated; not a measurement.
{"formula": "C12H24MgO2", "space_group": "P-1", "property": "relaxed structure and formation energy", "method": {"name": "r²SCAN+rVV10", "program": "dft", "known_error": "On molecular and organic crystals with hydrogen in our tests, none with a Hubbard U, it put 14 formation energies 0.1 eV per atom below their measured enthalpies, and made volumes 5% too small, on average. Its competing phases and elements may have used one too. Put on one zero, their energies agreed within 0.13 meV per atom in nine of ten, but about one magnetic run in fifty ended in another state."}, "notes": ["The hull is built from a list of measured and predicted phases of these elements, in the same method. Most of those were relaxed by a learned potential and then loosely by DFT, which in a few left the potential's cell as it was.", "The formation energy leaves out zero-point energy, which matters with so much hydrogen.", "An organic compound can lie far above the hull and still keep, since its bonds change only over high barriers.", "The groups are judged by their atoms' distances, and leave out bonds to metals.", "A label such as H1 counts that element's sites, in the structure's order.", "The formation energy is relative to hcp Mg, H₂ molecules, graphite and O₂ molecules.", "Our list of phases has no other structure of this formula, so none was compared.", "The gap in r²SCAN+rVV10 is typically 20 to 30% too narrow, by our tests."], "caution": "Some of these results are doubtful; see the notes after them.", "values": {"formation_energy_eV_per_atom": -0.202, "energy_above_hull_meV_per_atom": 224, "cohesive_energy_eV_per_atom": 4.2, "band_gap_eV": 3.75, "gap_is_direct": false, "least_direct_gap_eV": 3.8, "density_g_per_cm3": 1.23, "volume_Å3_per_atom": 7.75, "magnetic_order": "none", "covalent_groups_of_non_metals_per_formula_unit": {"C4H8O": 2, "C4H8": 1}, "dimensions_of_bonding": 1, "is_polar": false, "nearest_neighbours_Å": {"H–C": 1.09, "C–O": 1.44, "Mg–O": 2.09}, "neighbours": {"Mg": "2 O at 2.09 and 2.11 Å and 2 C at 2.16 and 2.17 Å [MgO₂C₂, with angles of 90 to 136°]", "H1, H2, H3, H4, H5, H6, H7, H8, H9, H10, H11, H12, H13, H14, H15, H16, H17, H18, H19, H20, H21, H22, H23 and H24": "1 C at 1.09 to 1.11 Å", "C1, C2, C9, C10, C11 and C12": "2 H at 1.09 to 1.11 Å (104 to 109° apart) and 2 C at 1.51 to 1.54 Å (C–C–C 102 to 117°)", "C3, C4, C5 and C6": "2 H at 1.09 to 1.10 Å (109 to 110° apart), 1 O at 1.44 to 1.46 Å and 1 C at 1.51 to 1.53 Å (O–C–C 104 to 106°)", "C7 and C8": "2 H at 1.10 Å (104° apart), 1 C at 1.53 Å and 1 Mg at 2.16 to 2.17 Å", "O1 and O2": "2 C at 1.44 to 1.46 Å (105 to 109° apart) and 1 Mg at 2.09 to 2.11 Å"}, "lowest_mixture_of_other_formulas": [{"formula": "CH4", "space_group": "I-43m", "share_of_atoms": 0.705, "formation_energy_eV_per_atom": -0.258, "structure_is_from": "the Materials Project"}, {"formula": "C", "share_of_atoms": 0.167}, {"formula": "Mg(OH)2", "space_group": "P-3m1", "share_of_atoms": 0.128, "formation_energy_eV_per_atom": -1.908, "structure_is_from": "the Materials Project"}], "energy_above_that_mixture_meV_per_atom": 224}, "structure": {"cell": {"a": 7.225, "b": 7.734, "c": 11.6, "alpha": 86.19, "beta": 81.33, "gamma": 70.58}, "sites": [["Mg", "2i", 0.2162, 0.1607, 0.2326], ["H", "2i", 0.052, 0.571, 0.1449], ["H", "2i", -0.076, 0.9592, 0.3618], ["H", "2i", 0.0675, 0.3548, 0.6235], ["H", "2i", 0.0623, 0.9235, 0.0776], ["H", "2i", 0.1451, 0.2264, 0.8133], ["H", "2i", 0.137, 0.6109, 0.569], ["H", "2i", 0.136, 0.7007, 0.9055], ["H", "2i", 0.1895, 0.5609, 0.3261], ["H", "2i", 0.1811, 0.1942, 0.4641], ["H", "2i", 0.1737, 0.3251, 0.0128], ["H", "2i", 0.2825, 0.7506, 0.5903], ["H", "2i", 0.2661, 0.8257, 0.8092], ["H", "2i", 0.1581, 0.8535, 0.4112], ["H", "2i", 0.282, 0.7369, 0.0934], ["H", "2i", 0.3619, 0.2895, 0.4062], ["H", "2i", 0.312, -0.0024, 0.9578], ["H", "2i", 0.3921, 0.4189, 0.8553], ["H", "2i", 0.3497, 0.3541, 0.6696], ["H", "2i", 0.3975, 0.3182, 0.0541], ["H", "2i", 0.3883, 1.029, 0.6233], ["H", "2i", 0.4704, 0.1106, 0.8866], ["H", "2i", 0.5268, 0.4576, 0.6101], ["H", "2i", 0.4303, 0.8762, 0.4336], ["H", "2i", 0.537, 0.5577, 0.7982], ["C", "2i", 0.0118, 0.6999, 0.1906], ["C", "2i", 0.052, 0.6728, 0.3174], ["C", "2i", 0.0703, 0.8555, 0.3423], ["C", "2i", 0.1371, 0.8173, 0.1377], ["C", "2i", 0.2239, 0.6425, 0.6286], ["C", "2i", 0.222, 0.7021, 0.8199], ["C", "2i", 0.3144, 0.1696, 0.3986], ["C", "2i", 0.3005, 0.2341, 0.0534], ["C", "2i", 0.4007, 0.5289, 0.7931], ["C", "2i", 0.3881, 0.479, 0.6686], ["C", "2i", 0.4127, 0.07, 0.9746], ["C", "2i", 0.4736, -0.0013, 0.4383], ["O", "2i", 0.0932, 0.7092, 0.7345], ["O", "2i", 0.1719, 0.9066, 0.235]], "relaxed_in": "r²SCAN+rVV10", "before_relaxation": {"source": "a measured one from the Crystallography Open Database", "space_group": "P-1", "cell": {"a": 7.684, "b": 7.849, "c": 11.662, "alpha": 85.92, "beta": 82.19, "gamma": 70.24}, "sites": [["Mg", "2i", 0.2204, 0.1443, 0.2344], ["H", "2i", 0.036, 0.6044, 0.1384], ["H", "2i", 0.0356, 0.892, 0.3848], ["H", "2i", 0.0375, 0.3485, 0.643], ["H", "2i", 0.08, 0.913, 0.0772], ["H", "2i", 0.1158, 0.2099, 0.8129], ["H", "2i", 0.1246, 0.6329, 0.5783], ["H", "2i", 0.1361, 0.6369, 0.9028], ["H", "2i", 0.1712, 0.5402, 0.3024], ["H", "2i", 0.1933, 0.1297, 0.4622], ["H", "2i", 0.2002, 0.3063, 0.0277], ["H", "2i", 0.2034, 0.7933, 0.5969], ["H", "2i", 0.2162, 0.7934, 0.8478], ["H", "2i", 0.2447, 0.7518, 0.3787], ["H", "2i", 0.2585, 0.734, 0.0891], ["H", "2i", 0.3044, 0.2646, 0.4174], ["H", "2i", 0.3285, 0.0128, 0.9586], ["H", "2i", 0.3727, 0.4214, 0.8172], ["H", "2i", 0.3769, 0.4222, 0.6325], ["H", "2i", 0.3929, 0.2972, 0.0688], ["H", "2i", 0.4178, 0.9802, 0.6147], ["H", "2i", 0.4596, 0.1256, 0.9038], ["H", "2i", 0.4725, 0.5771, 0.6173], ["H", "2i", 0.4732, 0.8807, 0.4233], ["H", "2i", 0.4764, 0.5697, 0.8015], ["C", "2i", 0.0165, 0.7125, 0.1838], ["C", "2i", 0.0705, 0.659, 0.3025], ["C", "2i", 0.1357, 0.8039, 0.3353], ["C", "2i", 0.1436, 0.816, 0.1314], ["C", "2i", 0.184, 0.6816, 0.6322], ["C", "2i", 0.1918, 0.6823, 0.8307], ["C", "2i", 0.2967, 0.1437, 0.406], ["C", "2i", 0.3112, 0.2253, 0.062], ["C", "2i", 0.3669, 0.542, 0.7831], ["C", "2i", 0.3666, 0.5433, 0.6579], ["C", "2i", 0.4161, 0.072, 0.9769], ["C", "2i", 0.4775, 0.0016, 0.4384], ["O", "2i", 0.07, 0.7186, 0.7421], ["O", "2i", 0.1862, 0.8921, 0.2292]]}}, "measured": ["The calculation began from the structure of COD 4079609 (Fischer et al., Organometallics, 2012, doi:10.1021/om300880f)."], "notes_on_the_results": {"notes": ["DFT reaches this structure both by itself and after a learned potential has taken the relaxation's first steps. No distortion of lower symmetry was looked for, except any that an order of spins or orbitals brings, so the crystal may be unstable against one.", "The crystal's relaxation moved far from the starting structure.", "Its volume ends 8% smaller than in the measured structure from which it began. The calculation leaves out thermal and zero-point expansion.", "The strongest bonds, judged by their lengths, form chains, and the shortest contact between those is H–H at 2.18 Å. Between atoms other than H it is C–O at 3.52 Å.", "No moments survive from a start with parallel spins.", "The band gap is indirect, from the zone-boundary point k = (0.5, 0, 0.5) to a point near k = (0, 0.17, 0). The least direct gap lies at a point near k = (0.03, −0.17, 0.18). Here k is in the reciprocal axes of the conventional cell."]}, "run_times": {"relaxation_and_ground_state": ["The learned potential PET-MAD, first guess at the structure, which DFT may not use (78 atoms): 44 s on 4 vCPUs (Intel Xeon).", "r²SCAN+rVV10 single point, 2 runs (78 atoms, 18 k-points, spin-polarised): 13 to 16 s each on 16 vCPUs (AMD EPYC).", "r²SCAN+rVV10 relaxation, 5 runs (78 atoms): from 10 s (12 k-points, 2 steps) to 61 s (18 k-points, 18 steps) on 16 vCPUs (AMD EPYC), summing to 2.5 min.", "r²SCAN+rVV10 single point with band energies, 3 runs (78 atoms, 18 k-points): from 15 s (bands at 54 k-points) to 19 s (bands at 37 k-points) on 16 vCPUs (AMD EPYC), summing to 50 s.", "Together these used 64 vCPU-minutes."]}}